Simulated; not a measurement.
{"what": "The passage of one Cd atom through monolayer 1H-MoSe₂ with two Se vacancies, one in each face and as close as they can be.", "series": ["Metals through monolayer 1H-MoSe₂ with two Se vacancies, one in each face and as close as they can be (the metal changes)", "Cd through openings in monolayer 1H-MoSe₂ (the opening changes)", "Cd through sheets with two chalcogen vacancies, one in each face and as close as they can be (the sheet changes)"], "method": "Plane-wave PAW DFT in our DFT code, with a smooth cutoff about 450 eV, Gaussian smearing of 0.01 eV, a dipole correction and a search for lower electronic states at each minimum and top. Structures, and every value that names no other method, are from r²SCAN+rVV10 on Γ alone, at its own lattice constant. The values of HSE06+rVV10, rev-vdW-DF2, RPBE are single points at those structures, and not their own minima or saddles. HSE06's rVV10 has our DFT code's own fitted damping. RPBE has no dispersion. Each value under energies includes the change that r²SCAN+rVV10 gave on a Γ-centred 3×3 k-mesh. The periodic cell is neutral, with one guest, and the sheet free-standing, with no substrate, metal film or field. Energies are static, with no zero-point or thermal terms, and with collinear spin and no spin–orbit coupling.", "search": "The learned potential PET-MAD-S 1.6 proposed the structures: it dropped the atom on up to ten spots of each face (or of one, where they're alike) and put it at 16 random places in the sheet, all within 2.5 Å of the defect's middle, and relaxed 14 ways through, of which 1 had its minima relaxed in DFT. The minima and tops given here were then relaxed in r²SCAN+rVV10, with every atom free and the cell fixed, the tops by a climbing elastic band. The atom was also dropped into the widest channel in r²SCAN+rVV10 itself. The path is the lowest over all those hops, which may be joined through copies by symmetry. Hops that looked far lower than the highest weren't climbed. No path was tried on which the atom stays behind in place of one of the sheet's, so a lower route may exist.", "lab_check": "The barriers are unchecked, as we found no measured one for a metal's passage through a known opening. Against related measurements, mostly on supported sheets or bulk crystals, r²SCAN+rVV10 missed two of our marks. Taking a top under the free atom's energy plus 0.3 eV as passable, it gave 4 of 5 reported outcomes (3 of them inferred with DFT's help), but not the only one that was blocked, Au at bilayer silica. For K on graphene it gave a binding 46% (0.46 eV) stronger, and a height just over 7% lower, than those on graphite, against marks of 25% and 7%. It met our marks on 6 bond lengths in graphene's holes (1.2% off on average; 4 are EXAFS fits of N-doped carbon powders) and on adatoms' sites and magnetism (5 of 6 right, but not Co's site).", "known_errors": "The search can miss a lower path or minimum. A second one, with other random starts and twice the effort, moved 5 of 58 random cases' barriers by over 0.1 eV: one down by 0.4 eV (53%), and four up by 8 to 14%. Another learned potential led DFT to a barrier over 0.1 eV lower in 2 of 27 (by 4 to 5%), and to such a deeper minimum in 1 of 28 (by 7% of its binding). Cells about twice as large moved 10 barriers by 0.05 eV on average (1.5% of their mean, but 45% of the smallest), and their binding energies by up to 7%, though the cases that depend most on the k-mesh weren't among them. In 4 cases VASP, on the same structures, differed by up to 0.02 eV in the barrier (at most 8%) and up to 0.13 eV in the binding energy (29% of that one).", "definitions": "A minimum counts if the guest has pulled none of the sheet's atoms from its place and lies within 3.3 Å of the defect's axis, or else only where no other was found. A landing is the lowest such one that an atom dropped from that side relaxed into, which can lie within the sheet, or at which the proposed paths stopped at over 2.2 Å from the middle on that side, if the way from there has the same top. A barrier is the path's top over that landing, so it leaves out the energy to get away again afterwards. The binding energy is the free atom's and the empty sheet's, less that of the deepest minimum that counts, which needn't lie on the path. A height is over the sheet's middle plane, as that lies about the atom. The solid metal is hcp Cd.", "empty_sheet": {"cell": "Mo27Se52", "unstrained_lattice_constant_A": 3.304, "faces_are_alike": true, "widest_straight_channel_radius_to_the_nuclei_A": 1.78, "cell_moment_muB": {"r²SCAN+rVV10": 0.0, "HSE06+rVV10": 0.0, "rev-vdW-DF2": 0.0, "RPBE": 0.0}, "highest_filled_and_lowest_empty_level_from_the_upper_vacuum_eV": {"r²SCAN+rVV10": [-5.6, -4.43], "HSE06+rVV10": [-5.84, -4.25]}, "about": "This is the lowest form that was found from starts near the plain cut. One whose atoms have hopped to other sites could be lower.", "largest_move_as_the_opening_relaxed_A": 0.28}, "free_atom_moment_muB": {"r²SCAN+rVV10": 0.0, "HSE06+rVV10": 0.0, "rev-vdW-DF2": 0.0, "RPBE": 0.0}, "outcome": "In r²SCAN+rVV10 the cell's moment is 2 μB at the upper landing and 0 at the top, so the barrier assumes that the spin changes freely on the way.", "energies": {"barrier_from_above_eV": {"r²SCAN+rVV10": 2.03, "HSE06+rVV10": 1.35, "rev-vdW-DF2": 2.18, "RPBE": 2.51}, "binding_energy_eV": {"r²SCAN+rVV10": 0.53, "HSE06+rVV10": 0.67, "rev-vdW-DF2": 0.01, "RPBE": -0.58}, "top_over_the_free_atom_eV": {"r²SCAN+rVV10": 1.5, "HSE06+rVV10": 0.68, "rev-vdW-DF2": 2.17, "RPBE": 3.09}, "deepest_minimum_over_the_solid_metal_eV": {"r²SCAN+rVV10": 0.8}, "top_over_the_solid_metal_eV": {"r²SCAN+rVV10": 2.83}, "deepest_minimum_over_an_adatom_on_the_perfect_sheet_eV": {"r²SCAN+rVV10": -0.28, "HSE06+rVV10": -0.41, "rev-vdW-DF2": 0.16, "RPBE": 0.43}, "top_over_an_adatom_on_the_perfect_sheet_eV": {"r²SCAN+rVV10": 1.75, "HSE06+rVV10": 0.94, "rev-vdW-DF2": 2.34, "RPBE": 2.93}}, "agreement": {"barrier_from_above": "The 4 functionals span 1.16 eV (57% of r²SCAN+rVV10's value), and agree on the sign.", "binding_energy": "The 4 functionals span 1.25 eV (236% of r²SCAN+rVV10's value), and differ in sign.", "top_over_the_free_atom": "The 4 functionals span 2.41 eV (161% of r²SCAN+rVV10's value), and agree on the sign."}, "rates": {"about": "log₁₀ of the passages a second of an atom at the upper landing, by Arrhenius's law with an assumed, and not calculated, attempt frequency of 10¹³ per second. It leaves out getting away on the far side, and the atom's leaving by easier ways.", "at_100_C": {"r²SCAN+rVV10": -14.4, "HSE06+rVV10": -5.2, "rev-vdW-DF2": -16.4, "RPBE": -20.9, "spread_in_decades": 15.7}, "at_400_C": {"r²SCAN+rVV10": -2.2, "HSE06+rVV10": 2.9, "rev-vdW-DF2": -3.3, "RPBE": -5.8, "spread_in_decades": 8.7}}, "landing_from_above": {"height_A": 2.57, "nearest_neighbours_A": {"Mo": [3.03, 3.09, 3.09]}, "guest_hirshfeld_moment_muB": 0.59, "guest_bader_charge_e": 0.26, "largest_move_of_a_sheet_atom_A": 0.12, "cell_moment_muB": {"r²SCAN+rVV10": 2.0, "HSE06+rVV10": 2.0, "rev-vdW-DF2": 2.0, "RPBE": 2.0}, "highest_filled_and_lowest_empty_level_from_the_upper_vacuum_eV": {"r²SCAN+rVV10": [-5.01, -4.35], "HSE06+rVV10": [-5.13, -4.17]}}, "top_of_the_path": {"height_A": 0.0, "nearest_neighbours_A": {"Mo": [2.61, 2.67, 2.67]}, "guest_hirshfeld_moment_muB": 0.04, "guest_bader_charge_e": 0.04, "sheet_bonds_opened": ["Mo–Mo from 2.82 to 5.10 Å", "Mo–Mo from 2.82 to 4.81 Å", "Mo–Mo from 2.82 to 3.45 Å"], "sheet_bonds_made": ["Mo–Mo from 3.49 to 2.49 Å", "Mo–Mo from 3.49 to 2.53 Å", "Mo–Se from 4.40 to 2.66 Å", "Mo–Se from 4.40 to 2.66 Å"], "largest_move_of_a_sheet_atom_A": 1.81, "cell_moment_muB": {"r²SCAN+rVV10": 0.0, "HSE06+rVV10": 0.0, "rev-vdW-DF2": 0.0, "RPBE": 0.0}, "highest_filled_and_lowest_empty_level_from_the_upper_vacuum_eV": {"r²SCAN+rVV10": [-5.14, -4.58], "HSE06+rVV10": [-5.45, -4.48]}, "energy_of_bending_the_sheet_alone_eV": 3.79}, "path": {"about": "From above to below, in r²SCAN+rVV10, without the finer mesh. Energies count from the landing from above, and the images' include the smearing's entropy.", "steps": [{"minimum_eV": 0.0, "height_A": 2.57, "nearest_neighbours_A": {"Mo": [3.03, 3.09, 3.09]}}, {"hop": "climbed", "top_eV": 2.03, "images_height_A": [2.57, 2.11, 1.7, 1.02, 0.0, -1.12, -1.72, -2.13, -2.57], "images_eV": [0.0, 0.31, 1.85, 1.76, 2.03, 1.72, 1.86, 0.27, 0.0], "images_cell_moment_muB": [2.0, 0.0, 0.0, 0.0, 0.0, 0.0, 0.0, 0.0, 2.0], "its_dips_relaxed": [{"minimum_eV": 1.68, "height_A": 1.32, "nearest_neighbours_A": {"Mo": [2.74, 2.74, 2.85]}}, {"minimum_eV": 1.68, "height_A": -1.32, "nearest_neighbours_A": {"Mo": [2.75, 2.75, 2.86]}}]}, {"minimum_eV": 0.0, "height_A": -2.57, "nearest_neighbours_A": {"Mo": [3.03, 3.09, 3.09]}}], "crosses_this_far_from_the_axis_A": 0.8}, "structures": {"about": "Cartesian positions in Å, from r²SCAN+rVV10, of the guest and of 24 of the sheet's atoms about its way.", "cell": [[14.866, 8.583, 0.0], [-14.866, 8.583, 0.0], [0.0, 0.0, 17.0]], "empty": ["Mo 3.24 -1.87 0.00", "Mo 1.41 0.81 0.00", "Se 3.15 0.02 1.65", "Se 3.15 0.02 -1.65", "Mo 4.89 0.96 0.00", "Mo -1.41 0.81 0.00", "Mo -3.28 3.76 0.00", "Se -1.59 2.72 1.65", "Se -1.59 2.72 -1.65", "Mo 0.00 3.74 0.00", "Se 1.59 2.72 1.65", "Se 1.59 2.72 -1.65", "Mo 3.28 3.76 0.00", "Se 4.94 2.85 -1.66", "Mo -3.24 -1.87 0.00", "Se -1.56 -2.74 1.65", "Se -1.56 -2.74 -1.65", "Mo 1.62 -4.72 0.00", "Mo 0.00 -1.63 0.00", "Se 1.56 -2.74 1.65", "Se 1.56 -2.74 -1.65", "Mo -4.89 0.96 0.00", "Se -3.15 0.02 1.65", "Se -3.15 0.02 -1.65"], "landing_from_above": ["Cd 0.00 0.04 2.59", "Mo 3.28 -1.87 0.01", "Mo 1.53 0.78 0.01", "Se 3.24 0.01 1.67", "Se 3.22 0.01 -1.66", "Mo 4.93 0.96 0.00", "Mo -1.53 0.78 0.01", "Mo -3.29 3.76 0.00", "Se -1.62 2.73 1.64", "Se -1.60 2.72 -1.63", "Mo 0.00 3.75 0.01", "Se 1.62 2.74 1.64", "Se 1.60 2.73 -1.63", "Mo 3.29 3.76 0.00", "Se 4.95 2.85 -1.66", "Mo -3.28 -1.88 0.02", "Se -1.59 -2.76 1.67", "Se -1.57 -2.72 -1.62", "Mo 1.62 -4.71 0.01", "Mo -0.01 -1.61 0.04", "Se 1.59 -2.75 1.67", "Se 1.56 -2.72 -1.62", "Mo -4.93 0.95 0.00", "Se -3.24 0.01 1.67", "Se -3.22 0.00 -1.66"], "top_of_the_path": ["Cd 0.57 0.59 0.00", "Mo 3.31 -1.89 0.00", "Mo 3.04 1.60 0.00", "Se 3.57 -0.10 1.74", "Se 3.57 -0.10 -1.74", "Mo 5.34 0.65 0.00", "Mo -2.02 0.94 0.00", "Mo -3.31 3.79 0.00", "Se -1.71 2.81 1.69", "Se -1.71 2.81 -1.69", "Mo -0.12 3.80 0.00", "Se 1.61 2.89 1.67", "Se 1.61 2.89 -1.67", "Mo 3.18 4.13 0.00", "Se 4.84 2.77 -1.58", "Mo -3.35 -1.90 0.00", "Se -1.72 -2.81 1.72", "Se -1.72 -2.81 -1.72", "Mo 1.63 -4.68 0.00", "Mo -0.17 -1.97 0.00", "Se 1.58 -2.74 1.66", "Se 1.58 -2.74 -1.66", "Mo -5.04 0.85 0.00", "Se -3.42 -0.06 1.74", "Se -3.42 -0.06 -1.74"]}, "run_times": ["relaxation with r²SCAN+rVV10 in our DFT code (3 atoms): 7 s on 8 vCPUs (AMD EPYC).", "starting structures, relaxed by the learned potential PET-MAD-S 1.6 (79 atoms): 41 s on 4 vCPUs (AMD EPYC).", "r²SCAN+rVV10 relaxations in our DFT code, with searches for lower electronic states, 21 runs (79 to 80 atoms): 153 to 1,153 s each on 16 vCPUs (AMD EPYC, AMD EPYC 9755).", "a search for resting places and paths, by the learned potential PET-MAD-S 1.6 (80 atoms): 888 s on 8 vCPUs (AMD EPYC).", "r²SCAN+rVV10 climbing elastic band in our DFT code, with a search for lower electronic states at its top (80 atoms): 3,404 s on 16 vCPUs (Intel Xeon).", "single points in our DFT code, with searches for lower electronic states, by r²SCAN+rVV10, rev-vdW-DF2, RPBE, 4 runs (1 to 80 atoms): 18 to 1,431 s each on 16 vCPUs (AMD EPYC, AMD EPYC 9755).", "HSE06+rVV10 single point in our DFT code, started from r²SCAN+rVV10's, with searches for lower electronic states, 2 runs (80 atoms): 44 to 71 s each on one H100.", "single points in our DFT code, with searches for lower electronic states, by r²SCAN+rVV10 (79 atoms): 782 s on 16 vCPUs (AMD EPYC).", "HSE06+rVV10 single point in our DFT code, started from r²SCAN+rVV10's, with searches for lower electronic states, 2 runs (1 to 79 atoms): 13 to 49 s each on one H200.", "r²SCAN+rVV10 relaxation of the solid metal in our DFT code (2 atoms): 8 s on 8 vCPUs (AMD EPYC)."]}